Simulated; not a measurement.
{"formula": "KInSe2", "space_group": "C2/c", "property": "relaxed structure and ground state", "method": {"name": "BLYP", "program": "dft", "in_general": "The crystal is relaxed with density functional theory in a plane-wave PAW code, using BLYP, a GGA functional, with spin. DFT starts from a learned potential's guess (PET-MAD or PET-OMat) where that lies near the starting structure, and from the starting structure too where the guess goes far. A few collinear magnetic orders are tried wherever a moment survives, and the relaxation keeps the starting symmetry unless such an order lowers it. All this is at 0 K, for perfectly ordered crystals, without zero-point energy, spin–orbit coupling, a Hubbard U or long-range dispersion forces."}, "values": {"volume_Å3_per_atom": 35.66, "density_g_per_cm3": 3.63, "formation_energy_eV_per_atom": -0.971, "band_gap_eV": 1.23, "least_direct_gap_eV": 1.23, "magnetic_order": "none"}, "structure": {"cell": {"a": 11.935, "b": 11.981, "c": 16.187, "beta": 99.6}, "sites": [["K", "8f", 0.0149, 0.166, 0.3867], ["K", "8f", 0.2298, 0.4217, 0.1206], ["In", "8f", 0.1, 0.1925, 0.6529], ["In", "8f", 0.1471, 0.4393, 0.8408], ["Se", "4e", 0, 0.423, 0.25], ["Se", "4e", 0, 0.9415, 0.25], ["Se", "8f", 0.062, 0.3045, 0.9454], ["Se", "8f", 0.1921, 0.0502, 0.5567], ["Se", "8f", 0.2414, 0.1794, 0.2602]], "relaxed_in": "BLYP", "starting_structure": "a measured one from the Crystallography Open Database", "before_relaxation": {"space_group": "C2/c", "cell": {"a": 11.414, "b": 11.41, "c": 15.586, "beta": 100.6}, "sites": [["K", "8f", 0.0329, 0.1867, 0.3866], ["K", "8f", 0.2174, 0.4385, 0.1175], ["In", "8f", 0.1005, 0.1884, 0.656], ["In", "8f", 0.1477, 0.4368, 0.8438], ["Se", "4e", 0, 0.425, 0.25], ["Se", "4e", 0, 0.9499, 0.25], ["Se", "8f", 0.0493, 0.3126, 0.9466], ["Se", "8f", 0.2007, 0.0619, 0.5547], ["Se", "8f", 0.2372, 0.1881, 0.2497]]}}, "measured": ["Measured at an unlisted temperature: a = 11.414 Å, b = 11.410 Å, c = 15.586 Å and β = 100.60° (Hua Hsueh Hsueh Pao 58, 1005, 2000; COD 1526917). The relaxed volume is 14.4% larger. In the measured cell, the relaxed fractional coordinates put the farthest atom 0.31 Å from its measured place."], "notes_on_the_results": {"notes": ["Relaxed KInSe₂: space group C2/c, 32 atoms in the primitive cell, 35.66 Å³ per atom, 3.63 g/cm³", "Neighbours: K1 has 7 Se at 3.44 to 3.80 Å. K2 has 7 Se at 3.48 to 3.94 Å. In1 and In2 have 4 Se at 2.65 to 2.68 Å [InSe₄ tetrahedron, angles 103 to 116°]. Se1, Se2 and Se5 have 2 In at 2.65 to 2.68 Å (103 to 106° apart) and 4 K at 3.47 to 3.78 Å. Se3 has 2 In at 2.65 and 2.66 Å (104° apart) and 3 K (1 at 3.44, 1 at 3.48 and 1 at 3.94 Å). Se4 has 2 In at 2.67 Å (106° apart) and 3 K (1 at 3.47, 1 at 3.52 and 1 at 3.80 Å).", "Formation energy: −0.971 eV per atom, from bcc K (space group Im-3m), tetragonal In (space group I4/mmm) and trigonal Se (space group P3_121).", "Magnetism: no moments survive from a start with parallel spins.", "Band gap (BLYP): 1.23 eV, direct, at Γ."]}, "run_times": {"this_calculation": ["The learned potential PET-MAD, first guess at the structure, which DFT may not use (32 atoms): 15 s on 4 vCPUs (AMD EPYC).", "BLYP single point (32 atoms, 12 k-points, spin-polarised): 17 s on 16 vCPUs (AMD EPYC).", "BLYP relaxation, 3 runs (32 atoms): from 17 s (12 k-points, 8 steps) to 38 s (12 k-points, 6 steps) on 16 vCPUs, summing to 84 s.", "BLYP single point with band energies (32 atoms, 12 k-points, bands at 32 k-points): 17 s on 16 vCPUs (AMD EPYC).", "BLYP single point with band energies (32 atoms, 12 k-points, bands at 5 k-points): 17 s on 4 vCPUs (AMD EPYC).", "Together these used 34 vCPU-minutes."]}}